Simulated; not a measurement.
{"material": "amorphous Zr₆₀Bi₄₀ oxide", "nominal_atomic_percent": {"Bi": 14.29, "O": 64.29, "Zr": 21.43}, "how_its_cells_were_made": "The learned potential PET-MAD-S 1.6 cooled 6 melts of about 98 atoms (starting temperature 4000 to 4300 K) at 87 to 95 K/ps, with its pressure corrected to DFT's, to 45% of their starting temperature, and then to 300 K in a few ps. VASP, in r²SCAN+rVV10 without spin, then relaxed each glass's atoms and volume at 0 K. Springs kept the hot anions from pairing. So fast a quench leaves more disorder than a real glass has, and the composition may really crystallise or unmix.", "cell": "Number 5 of 6. One cell's values scatter about the glass's.", "atoms_in_the_cell": {"Bi": 14, "O": 63, "Zr": 21}, "structure": {"method": "A learned potential's quench, last relaxed in r²SCAN+rVV10 by our DFT code.", "cubic_cell_side_angstrom": 11.295, "positions_angstrom": {"Bi": [[3.17, 2.61, 3.01], [8.98, 3.94, 5.24], [6.46, 9.17, 2.34], [5.41, 1.17, 0.38], [8.34, 0.83, 6.91], [2.51, 10.45, 4.08], [5.54, 9.36, 9.38], [9.59, 0.38, 3.06], [10.73, 8.03, 5.39], [0.99, 6.51, 1.36], [9.22, 0.24, 10.37], [4.29, 6.58, 3.71], [5.06, 4.85, 6.86], [7.74, 5.98, 2.7]], "O": [[7.78, 3.94, 2.37], [10.47, 5.49, 5.63], [1.66, 2.08, 8.64], [0.58, 1.06, 6.21], [9.38, 2.88, 7.09], [10.4, 0.83, 8.41], [4.93, 0.22, 9.12], [11.18, 7.15, 10.56], [7.19, 8.51, 6.92], [5.41, 9.81, 0.53], [0.08, 4.15, 3.31], [7.9, 10.44, 8.98], [7.79, 4.83, 10.51], [9.98, 4.87, 8.77], [1.13, 9.27, 5.87], [6.04, 3.27, 0.25], [7.59, 1.13, 0.27], [8.78, 7.02, 1.2], [6.04, 6.07, 1.49], [6.9, 2.19, 7.91], [4.25, 8.17, 2.42], [1.98, 6.35, 3.41], [5.08, 1.53, 2.59], [9.65, 2.08, 1.74], [2.98, 10.67, 1.9], [0.25, 2.74, 10.67], [1.65, 4.45, 0.87], [6.04, 4.77, 8.71], [1.28, 9.02, 0.77], [0.75, 3.9, 6.92], [3.72, 6.39, 7.65], [1.33, 6.68, 6.14], [4.98, 7.03, 10.18], [8.29, 7.42, 9.55], [1.16, 11.05, 10.49], [3.24, 1.64, 10.75], [1.37, 1.75, 1.87], [7.57, 11.07, 2.82], [10.53, 9.58, 9.06], [0.61, 10.47, 3.26], [3.22, 0.66, 7.18], [2.63, 1.26, 4.47], [1.62, 7.46, 8.66], [5.22, 2.16, 5.35], [9.78, 9.86, 6.36], [2.69, 7.06, 0.24], [3.87, 4.6, 10.47], [9.92, 4.54, 0.6], [1.75, 9.97, 8.19], [3.34, 9.5, 10.09], [7.59, 4.77, 6.58], [3.8, 7.99, 5.25], [4.44, 9.16, 7.41], [10.23, 10.8, 1.22], [6.24, 7.61, 4.3], [5.42, 10.2, 3.96], [8.03, 1.6, 4.85], [2.62, 3.81, 4.99], [3.97, 3.14, 7.53], [10.3, 7.45, 7.37], [8.99, 2.56, 9.78], [6.22, 11.15, 6.2], [1.55, 4.91, 9.22]], "Zr": [[5.69, 9.02, 5.74], [3.45, 9.0, 0.8], [5.13, 1.37, 7.23], [0.11, 10.73, 7.23], [5.78, 5.25, 10.89], [11.27, 3.3, 1.46], [2.82, 0.25, 9.24], [2.65, 8.22, 6.97], [9.39, 6.25, 10.77], [7.94, 3.96, 8.48], [8.15, 3.13, 0.56], [10.92, 2.77, 8.68], [0.88, 8.95, 9.98], [8.76, 8.7, 8.16], [2.15, 2.32, 6.46], [3.16, 6.3, 9.63], [0.27, 5.8, 7.81], [6.22, 0.85, 4.19], [2.21, 3.33, 10.41], [1.07, 5.06, 4.77], [0.96, 11.07, 1.26]]}}, "density": {"method": "The volume that VASP's r²SCAN+rVV10 gave after the learned potential's quench.", "known_error": "It was 4% from the measured density (root mean square) in 45 oxide glasses and dense films.", "g_per_cm3": 6.74}, "thermal_conductivity": {"method": "Calculated by the harmonic theory of Allen and Feldman, in r²SCAN+rVV10 without spin, by our plane-wave PAW DFT code. That relaxed the cell's atoms again at its volume, to 0.003 eV/Å, and found its force constants by perturbation theory, at 500 eV and Γ. They were interpolated to 4×4×4 wavevectors, with the long-ranged forces of the Born charges. A mode's diffusivity sums its couplings to the others by the heat flux, and we gave that sum's delta function a Gaussian's standard deviation of 1 meV, which is four spacings of the lower half of the modes. The modes have Bose–Einstein statistics, and the structure is frozen at every temperature. Anharmonicity, the long free paths of sound waves, any electrons' heat and a film's interfaces are left out.", "known_error": "It usually reads low, and it failed its check on films. For about 55 bulk oxide glasses at room temperature, it gave a median 0.8 of the measured value, and 0.65 to 1.1 for eight in ten. About a quarter of those were measured as diffusivities, which we multiplied by our own heat capacities. For 19 oxide and nitride films the median was 0.8 too, but that range was 0.5 to 1.6, and it predicted the changes between one laboratory's films no better than assuming none. In–Zn and In–Ga–Zn oxides read 0.45 to 0.75, and no oxide of Hf or Zr could be checked. Other temperatures are nearly unchecked, and the cold values can be much lower still, as Si₃N₄'s was at 100 K.", "at_300_k_w_per_m_k": 0.68, "along_x_y_and_z_at_300_k_w_per_m_k": [0.715, 0.674, 0.652], "by_temperature_w_per_m_k": {"100 K": 0.328, "150 K": 0.464, "200 K": 0.563, "250 K": 0.632, "300 K": 0.68, "400 K": 0.738, "500 K": 0.769, "600 K": 0.788}}, "dielectric_response": {"method": "Perturbation theory in r²SCAN+rVV10 by our DFT code, on a shifted 2×2×2 mesh, with the ions' part from the harmonic modes at Γ. One soft mode can dominate that part in a cell.", "known_error": "These weren't themselves checked against measurements. In 356 oxide cells both constants were a median 2% above those of a method in VASP, whose static constant erred by about 25% against measured oxides. That one was 1.6 to 1.8 times too high for five of nine films with much La or Zr, and only 0.4 to 0.6 of the four highest measured constants, those of Nb₂O₅, SrTa₂O₆, LaLuO₃ and a bismuth borate.", "electronic_dielectric_constant": 4.89, "static_dielectric_constant": 23.6, "mean_born_charges_e": {"Bi": 4.06, "O": -2.63, "Zr": 5.18}}, "run_times": ["r²SCAN+rVV10 relaxation, perturbation theory with a field and Allen–Feldman sums in our DFT code (98 atoms): 699 s on 16 vCPUs (AMD EPYC)."]}